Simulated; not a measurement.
{"formula": "NbTcSi", "space_group": "P-62m", "property": "orbital make-up of the electronic states", "method": {"name": "r²SCAN, with Löwdin's projections of the states", "program": "our DFT code", "known_error": "In our tests on 61 crystals, our DFT code and VASP agreed within 0.05 eV on a centre and 1 point on a share nine times in ten, but another choice of orbitals often changes a share by 10 to 60% of itself, and typically moves a centre by 0.1 eV, or by 0.3 for an early metal's d and 0.7 for a metal's p."}, "notes": ["Our DFT code projects the states on free atoms' orbitals, made orthogonal by Löwdin's method, and our own script averages over energy, so counts and shares are approximate.", "A shell's centre is the mean energy of the middle 80% of its filled states, over all its element's atoms, and its marks are the means around their 10% and 90% points. Its count includes its share of the bonds, so a formally empty shell has one too.", "Energies are from the Fermi level, and states are counted down to −12 eV, or −17 for Nb 4d and Si 3p. A shell may have gaps between its marks, so its centre is a mean and needn't be a level. Weight in a distant band can pull a mark far out, and the centre too.", "Densities of states are of both spins, and are converged to about 5%, except beside narrow peaks and in dips. Those at the Fermi level are averaged over about 0.1 eV, so beside a steep edge they take in its tail.", "The rest of the states lies in shells that aren't named, such as most elements' outer s, or in no orbital, as between the atoms. Most metals' empty p shells aren't projected on, so their neighbours' counts and shares take in part of that weight."], "caution": "The crystal's structure or ground state is in some doubt; see the notes after the results.", "structure": {"cell": {"a": 6.826, "c": 3.289}, "sites": [["Nb", "3f", 0.4024, 0, 0], ["Tc", "3g", 0.7423, 0, 0.5], ["Si", "1a", 0, 0, 0], ["Si", "2d", "1/3", "2/3", 0.5]], "relaxed_in": "r²SCAN", "starting_structure": "a calculated one from the Open Quantum Materials Database"}, "values": {"filled_shells": {"Nb 4d": {"electrons_per_atom": 4.3, "centre_eV": -3.28, "lower_mark_eV": -6.7, "upper_mark_eV": -0.9}, "Tc 4d": {"electrons_per_atom": 6.2, "centre_eV": -3.14, "lower_mark_eV": -5.7, "upper_mark_eV": -1.3}, "Si 3p": {"electrons_per_atom": 2.8, "centre_eV": -4.44, "lower_mark_eV": -6.3, "upper_mark_eV": -2.1}}, "states_at_the_fermi_level_per_eV_per_atom": 0.79, "mean_states_per_eV_per_atom_in_ranges_from_the_fermi_level": {"−1.5 to 0 eV": 0.33, "−0.3 to 0 eV": 0.55, "0 to 0.3 eV": 0.61, "0 to 1.5 eV": 0.92}, "shares_at_the_fermi_level_percent": {"Nb 4d": 49, "Tc 4d": 43, "Si 3p": 4, "the rest": 4}, "states_at_the_fermi_level_per_eV_per_atom_of_its_element": {"Nb 4d": 1.16, "Tc 4d": 1.01, "Si 3p": 0.083}}, "ground_state": {"method": "r²SCAN", "program": "our DFT code", "energy_above_hull_meV_per_atom": 0, "magnetic_order": "none"}, "notes_on_the_results": {"notes": ["Within 1.5 eV of the Fermi level the density of states, per eV and atom and averaged over about 0.1 eV, is highest (1.34) at +0.85 eV. Within 1.5 eV of the Fermi level it is lowest (0.16) at −0.70 eV.", "The remaining notes are on the crystal's structure and ground state.", "Learned potentials relaxed some other structures of this formula and put them higher, and DFT didn't calculate them, so one may still be lower."]}, "run_times": {"this_property": ["Our DFT code, r²SCAN single point with density of states (9 atoms, 396 k-points, 2,420-point k-mesh for the density of states): 1.9 min on 4 vCPUs (Intel Xeon)."]}}